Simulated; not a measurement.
{"formula": "V3Co3Pt2", "space_group": "Pmmm", "property": "relaxed structure and formation energy", "method": {"name": "r²SCAN", "program": "dft", "known_error": "On magnetic metals in our tests, it missed measured formation enthalpies by 0.08 eV per atom and volumes by 2% on average. Its competing phases and elements may have used any of our builds. Put on one zero, their energies agreed within 0.13 meV per atom in nine of ten, but about one magnetic run in fifty ended in another state."}, "notes": ["A learned potential took the relaxation's first steps, and DFT finished it. No distortion of lower symmetry was looked for, except any that an order of spins or orbitals brings, so the crystal may be unstable against one.", "The values with spin–orbit coupling rest on a further run, with no atom moved and the spins started along c. All the others leave it out.", "The hull is built from a list of measured and predicted phases of these elements, in the same method. Most of those were relaxed by a learned potential and then loosely by DFT, which in a few left the potential's cell as it was.", "In our tests the cohesive energies of 22 transition metals missed by 0.4 eV per atom on average, and a compound carries its elements' errors in proportion.", "The states at the Fermi level are averaged over about 0.1 eV.", "A label such as V1 counts that element's sites, in the structure's order.", "The formation energy is relative to bcc V, ferromagnetic fcc Co (lower in r²SCAN than its usual form) and fcc Pt.", "Our list of phases has no other structure of this formula, so none was compared.", "r²SCAN puts the magnetic metals Cr, Fe and Co too low in energy beside many of their compounds, so one that has been made can seem unstable, most of all where that element is among its competing phases. In our tests, the formation energies of CoSb, Co₂P, Zr₂Co, HfCo₂, FeGe, FeSi and Cr₃Si lay about 0.1 to 0.2 eV per atom above measured ones, but those of Pt's alloys with Cr or Fe (CrPt₃, FePt, FePt₃ and Fe₃Pt) lay about as far below.", "r²SCAN can give a metal moments that are too large, or that the real one lacks, and can choose the wrong order."], "values": {"formation_energy_eV_per_atom": -0.29, "energy_above_hull_meV_per_atom": 88, "cohesive_energy_eV_per_atom": 5.23, "band_gap_eV": 0.0, "states_at_fermi_level_per_eV_per_atom": 0.76, "unenhanced_sommerfeld_coefficient_mJ_per_K2_per_mol_of_atoms": 1.8, "density_g_per_cm3": 11.66, "volume_Å3_per_atom": 12.82, "magnetic_order": "ferrimagnetic", "kind_of_order_is_decided_in_this_method": true, "net_moment_μB_per_formula_unit": 2.33, "formation_energy_with_spin_orbit_eV_per_atom": -0.292, "band_gap_with_spin_orbit_eV": 0.0, "states_at_fermi_level_with_spin_orbit_per_eV_per_atom": 0.77, "dimensions_of_bonding": 3, "is_polar": false, "nearest_neighbours_Å": {"V–Co": 2.58, "Co–Pt": 2.59}, "neighbours": {"V1": "4 Co at 2.63 Å, 4 Pt at 2.65 Å and 4 V at 2.67 Å [cuboctahedron]", "V2": "6 Co (2 at 2.58, 2 at 2.59 and 2 at 2.66 Å), 4 Pt at 2.63 Å and 2 V at 2.67 Å [cuboctahedron]", "Co1": "4 Pt at 2.59 Å, 4 V at 2.59 Å and 4 Co at 2.63 Å [cuboctahedron]", "Co2": "8 V (4 at 2.63 and 4 at 2.66 Å) and 4 Pt at 2.66 Å [cuboctahedron]", "Co3": "4 V at 2.58 Å, 4 Pt at 2.60 Å and 4 Co at 2.63 Å [cuboctahedron]", "Pt": "6 Co (2 at 2.59, 2 at 2.60 and 2 at 2.66 Å) and 6 V (4 at 2.63 and 2 at 2.65 Å) [cuboctahedron]"}, "shortest_distances_of_other_pairs_Å": {"Pt–Pt": 3.63}, "lowest_mixture_of_other_formulas": [{"formula": "VPt", "space_group": "Pmma", "share_of_atoms": 0.5, "formation_energy_eV_per_atom": -0.678, "structure_is_from": "the Materials Project"}, {"formula": "VCo", "space_group": "Pm-3m", "share_of_atoms": 0.25, "formation_energy_eV_per_atom": -0.155, "structure_is_from": "the Materials Project"}, {"formula": "Co", "share_of_atoms": 0.25}], "energy_above_that_mixture_meV_per_atom": 88}, "structure": {"cell": {"a": 3.735, "b": 3.696, "c": 7.427}, "sites": [["V", "1a", 0, 0, 0], ["V", "2s", 0.5, 0, 0.2575], ["Co", "1c", 0, 0, 0.5], ["Co", "1f", 0.5, 0.5, 0], ["Co", "1h", 0.5, 0.5, 0.5], ["Pt", "2r", 0, 0.5, 0.2555]], "relaxed_in": "r²SCAN", "before_relaxation": {"source": "a calculated one from the Alexandria database", "space_group": "Pmmm", "cell": {"a": 3.7, "b": 3.732, "c": 7.337}, "sites": [["V", "1a", 0, 0, 0], ["V", "2s", 0.5, 0, 0.2571], ["Co", "1c", 0, 0, 0.5], ["Co", "1f", 0.5, 0.5, 0], ["Co", "1h", 0.5, 0.5, 0.5], ["Pt", "2r", 0, 0.5, 0.2545]]}}, "run_times": {"relaxation_and_ground_state": ["The learned potential PET-OMat, first guess at the structure, which DFT may not use (8 atoms): 9 s on 4 vCPUs (AMD EPYC).", "r²SCAN single point, 2 runs (8 atoms, spin-polarised): 29 s (100 k-points) and 43 s (448 k-points, light settings) on 4 vCPUs (AMD EPYC).", "r²SCAN single point, 3 runs (16 atoms, 224 k-points, spin-polarised, light settings): 49 s to 5.0 min each on 16 vCPUs, summing to 7.2 min.", "r²SCAN relaxation, 3 runs (8 atoms, spin-polarised): from 15 s (392 k-points, 6 steps) to 24 s (900 k-points, 4 steps) on 16 vCPUs (AMD EPYC), summing to 56 s.", "r²SCAN single point, 26 runs (8 atoms, light settings): from 10 s (448 k-points) to 1.8 min (448 k-points, spin-polarised) on 4 vCPUs (AMD EPYC), summing to 13 min.", "r²SCAN single point, 21 runs (spin-polarised): from 12 s (8 atoms, 900 k-points) to 3.7 min (16 atoms, 216 k-points, light settings) on 16 vCPUs, summing to 21 min.", "r²SCAN single point with band energies (8 atoms, 900 k-points, bands at 373 k-points, spin-polarised): 25 s on 16 vCPUs (AMD EPYC).", "r²SCAN single point with density of states (8 atoms, 160 k-points, 1,280-point k-mesh for the density of states, spin-polarised): 12 s on 16 vCPUs (AMD EPYC).", "r²SCAN+SOC single point with density of states (8 atoms, 160 k-points, 1,280-point k-mesh for the density of states): 32 s on 16 vCPUs (AMD EPYC).", "Together these used 9.1 vCPU-hours."]}}